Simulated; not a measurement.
{"material": "amorphous SiO₂/largely crystalline HfO₂ with an oxide layer of 50% Ge and 50% Ho", "family": "dipole layers between amorphous silica and largely crystalline hafnia", "design": {"dopant": "Ho", "codopant": "Ge", "share": 50}, "added_cations_1e14_per_cm2": {"Ge": 3.63, "Ho": 3.63}, "method": "Learned potentials made this structure. NEP89 quenched the two films, and PET-MAD relaxed them, and then, with every mass set to 25 u, melted the middle of the stack at 5000 K, held it at 3200 K for 4.5 ps, cooled it to 1400 K in 9 ps and then to 100 K, and relaxed it. r²SCAN in our DFT code at 500 eV (PAW, Γ point, dipole correction) then relaxed it for up to 12 steps, towards 0.12 eV/Å. Atoms tagged 0 stayed where the potentials put them, and those tagged 2 moved as one body. The undoped stacks' and crystalline oxides' values were calculated beforehand in our DFT code, with the same PAW files. A threshold shift is the vacuum step of a blank, which is the same stack with a layer of HfO₂, less this stack's. The learned potential is poor for open 4f shells, so it melted Y in place of Ho, and only the DFT relaxation tells the two apart. There Ho is trivalent, with its 4f electrons held in the core, so their levels are left out of the gap.", "check_against_measurements": "This method missed its check: for six elements, differences between mean shifts were 0.32 V off, where 0.25 was allowed and predicting no change gives 0.44. That supports a large change's direction, and not its size. The other quantities are unchecked. No measured shift was compared for Ge. No measured shift was compared for Ho.", "limits": "There is no silicon channel, gate metal or fixed charge, and the layer was put at the interface by hand. The potentials have no explicit long-range electrostatics. PET-MAD's energies favour large dipoles more than r²SCAN's do, so it probably exaggerates differences between layers. The slab's free faces can set its gap. The melt's height is fixed by an assumed volume for each oxide, which the added thickness mostly repeats.", "note": "This is one small glass. Its step scatters from glass to glass by 0.6 to 1.2 V, depending on the layer, so only the mean of many is a prediction. A state's shares are as our DFT code divides it among the atoms, and another division would give other shares.", "caution": "Some of these results are doubtful; see the notes after them.", "zero_of_the_shifts": "The blank only adds HfO₂ to HfO₂, which should shift nothing, yet its vacuum step lies 0.26 ± 0.05 V from that of the stack with no layer, for an unknown cause. So the zero of these shifts is unsure by about that much, and those from the blank were mostly more negative than the measured ones. This layer's mean shift is negative from the blank and positive from the stack with no layer, so the calculation doesn't show which way it moves a threshold.", "threshold_shift_of_all_cells_V": {"mean": -0.225, "standard_error": 0.069, "cells": 126, "mean_from_the_stack_with_no_layer": 0.033}, "r2SCAN": {"vacuum_step_hafnia_less_silica_eV": -1.329, "slab_gap_eV": 4.082, "highest_filled_state_shares": {"Si": 0.0, "O": 0.95, "Hf": 0.03, "Ho": 0.01, "Ge": 0.0}, "lowest_empty_state_shares": {"Si": 0.0, "O": 0.4, "Hf": 0.6, "Ho": 0.0, "Ge": 0.0}, "threshold_shift_V": 0.081, "largest_force_left_eV_per_angstrom": 0.092, "dopants": {"Ge": {"effective_coordination_number": 4.18, "oxygen_bond_angstrom": 1.778, "share_of_its_oxygens_on_Si": 0.18, "share_of_its_oxygens_on_Hf": 0.71}, "Ho": {"effective_coordination_number": 5.74, "oxygen_bond_angstrom": 2.277, "share_of_its_oxygens_on_Si": 0.43, "share_of_its_oxygens_on_Hf": 0.48}}, "Si_O_Si_bridges": 45, "oxygens_on_one_Si": 6, "O_O_bonds": 0}, "structure_from_the_learned_potentials": {"cell_angstrom": [10.5, 10.5, 29.0], "elements": "Si O O O O O O Si O Si O O Si O Si Si O O O O O O O Si O Si Si Si O Si O O Si O Si O O O Si Si O O O O O O Si Si O O O O O O Si Si O O O O O Si Si O O O O Si O Si O Si Hf O O Hf O O Hf Hf Hf O O Hf O O Hf O O O O O O Hf Hf O O Hf O O O O O O O O Hf O O Hf O O Hf Hf O O Hf O O O O O O Hf O Hf O O O Hf O O O Hf Hf Hf Hf O O O O O Hf Hf Ho O Ge O O Ho Ge O O O O O O Ho O Ge O O O O Ge Ho", "tags": "1110101010101110100110010101011000111110100101100001110011010011010000012111122211122211212122121112111211122212212212112221211112122121212122221111111111111111111111", "positions_angstrom": [[7.228, 3.676, 11.578], [2.017, 10.379, 11.252], [9.883, 2.366, 17.905], [4.388, 4.452, 6.048], [2.534, 7.707, 11.798], [7.135, 4.186, 5.981], [2.265, 2.508, 11.837], [8.097, 5.47, 6.357], [5.936, 2.735, 11.665], [2.338, 1.19, 5.793], [6.31, 1.114, 9.785], [5.652, 2.505, 7.426], [5.578, 7.351, 9.683], [7.008, 6.574, 9.806], [9.662, 3.679, 13.147], [0.326, 8.301, 8.418], [8.229, 9.15, 11.072], [5.387, 7.601, 8.026], [7.51, 8.94, 6.959], [6.61, 0.147, 12.258], [3.646, 5.862, 13.107], [2.685, 3.723, 7.761], [7.8, 0.941, 7.55], [1.428, 3.687, 11.047], [9.202, 10.196, 5.404], [5.803, 1.18, 11.33], [0.176, 9.542, 5.735], [3.285, 6.2, 11.55], [9.549, 5.746, 5.656], [2.909, 1.214, 11.096], [9.159, 6.673, 11.698], [5.148, 8.707, 5.764], [6.307, 1.23, 8.198], [0.181, 9.492, 7.35], [1.625, 8.846, 11.018], [6.75, 5.019, 12.352], [9.518, 8.014, 9.277], [4.367, 6.479, 10.354], [7.347, 5.184, 9.058], [5.132, 10.328, 6.02], [8.413, 2.938, 12.399], [1.743, 5.409, 5.82], [5.978, 4.854, 8.262], [2.314, 5.054, 10.925], [0.517, 6.892, 7.628], [3.272, 1.608, 9.544], [7.114, 4.921, 13.93], [0.481, 6.482, 6.054], [0.49, 7.967, 5.268], [2.345, 2.781, 5.335], [3.814, 0.568, 5.475], [5.732, 8.582, 10.778], [1.583, 8.559, 9.421], [0.132, 4.124, 11.906], [2.765, 4.144, 6.19], [6.256, 7.944, 6.696], [7.717, 4.008, 10.084], [7.203, 8.239, 13.244], [8.501, 5.274, 7.932], [4.304, 0.782, 11.713], [6.557, 0.323, 5.358], [7.849, 10.387, 6.288], [6.856, 9.103, 11.87], [0.145, 8.662, 11.628], [1.267, 0.123, 5.163], [1.139, 2.976, 9.578], [5.297, 0.058, 7.646], [2.272, 2.344, 8.506], [1.971, 1.234, 7.376], [5.749, 4.013, 6.872], [7.004, 6.656, 6.077], [9.323, 8.004, 10.868], [9.966, 2.226, 23.402], [6.591, 0.49, 20.259], [0.778, 8.658, 14.393], [0.787, 5.68, 19.614], [6.312, 3.59, 14.483], [3.568, 3.974, 23.828], [2.126, 7.473, 22.306], [4.717, 5.723, 23.394], [3.24, 3.616, 18.292], [7.046, 8.208, 16.137], [4.915, 7.216, 19.006], [9.964, 5.725, 23.41], [5.966, 5.724, 21.81], [6.008, 0.473, 23.776], [0.466, 2.166, 19.687], [1.985, 3.772, 20.064], [8.817, 7.476, 23.837], [1.405, 7.55, 16.817], [8.82, 0.482, 23.836], [1.946, 0.463, 20.232], [8.818, 3.974, 23.832], [4.715, 9.22, 23.4], [0.344, 9.096, 19.589], [0.716, 9.218, 21.825], [1.91, 1.891, 18.174], [8.6, 3.995, 18.366], [1.782, 9.562, 18.124], [0.759, 3.976, 23.775], [7.124, 7.551, 20.237], [7.116, 1.183, 16.208], [9.843, 0.426, 19.651], [3.244, 9.222, 22.012], [7.567, 5.85, 18.265], [2.601, 3.816, 16.379], [3.14, 7.52, 18.064], [8.495, 2.226, 22.013], [0.76, 0.475, 23.775], [7.381, 7.475, 22.303], [4.665, 8.573, 14.31], [3.568, 7.473, 23.827], [9.967, 9.224, 23.412], [6.124, 5.778, 19.703], [8.494, 9.227, 22.026], [3.24, 5.724, 22.011], [8.57, 0.628, 17.612], [0.723, 2.224, 21.819], [4.829, 4.2, 19.456], [7.258, 4.033, 20.188], [0.714, 5.728, 21.823], [3.247, 2.222, 22.018], [6.009, 3.98, 23.775], [5.946, 2.367, 19.744], [3.569, 0.471, 23.831], [5.942, 9.158, 19.673], [9.983, 4.034, 19.899], [0.966, 5.918, 14.671], [1.89, 7.569, 20.05], [7.382, 0.476, 22.308], [9.359, 7.024, 16.014], [8.493, 5.726, 22.022], [6.008, 7.47, 23.771], [8.277, 7.711, 17.653], [7.379, 3.976, 22.303], [0.696, 9.592, 16.168], [4.715, 2.223, 23.407], [2.535, 5.64, 18.488], [5.969, 2.23, 21.824], [7.45, 2.256, 18.481], [0.758, 7.476, 23.784], [5.969, 9.219, 21.818], [2.13, 3.973, 22.302], [2.132, 0.472, 22.304], [4.215, 4.776, 15.246], [8.781, 4.973, 13.902], [2.942, 0.412, 18.738], [4.134, 9.559, 18.744], [0.02, 5.088, 17.631], [2.751, 7.614, 14.374], [6.179, 7.908, 14.694], [9.92, 7.257, 19.319], [7.332, 9.458, 18.307], [9.824, 0.548, 16.053], [8.077, 3.886, 16.425], [3.794, 6.713, 16.243], [2.003, 0.444, 15.828], [9.764, 7.19, 13.703], [5.181, 3.499, 16.831], [0.4, 6.177, 16.307], [10.455, 2.907, 14.245], [6.288, 6.081, 14.713], [4.223, 1.715, 18.883], [9.728, 9.206, 17.738], [6.7, 2.856, 16.132], [0.871, 2.279, 16.046]]}, "structure_after_r2SCAN": {"cell_angstrom": [10.5, 10.5, 29.0], "elements": "Si O O O O O O Si O Si O O Si O Si Si O O O O O O O Si O Si Si Si O Si O O Si O Si O O O Si Si O O O O O O Si Si O O O O O O Si Si O O O O O Si Si O O O O Si O Si O Si Hf O O Hf O O Hf Hf Hf O O Hf O O Hf O O O O O O Hf Hf O O Hf O O O O O O O O Hf O O Hf O O Hf Hf O O Hf O O O O O O Hf O Hf O O O Hf O O O Hf Hf Hf Hf O O O O O Hf Hf Ho O Ge O O Ho Ge O O O O O O Ho O Ge O O O O Ge Ho", "tags": "1110101010101110100110010101011000111110100101100001110011010011010000012111122211122211212122121112111211122212212212112221211112122121212122221111111111111111111111", "positions_angstrom": [[7.244, 3.731, 11.572], [2.025, 10.388, 11.236], [10.053, 2.664, 17.662], [4.388, 4.452, 6.048], [2.538, 7.714, 11.747], [7.135, 4.186, 5.981], [2.202, 2.527, 11.797], [8.097, 5.47, 6.357], [5.956, 2.79, 11.692], [2.338, 1.19, 5.793], [6.254, 1.162, 9.784], [5.652, 2.505, 7.426], [5.614, 7.38, 9.672], [7.034, 6.591, 9.775], [9.71, 3.872, 13.058], [0.326, 8.301, 8.418], [8.249, 9.252, 10.986], [5.387, 7.601, 8.026], [7.51, 8.94, 6.959], [6.629, 0.215, 12.23], [3.711, 5.929, 13.05], [2.685, 3.723, 7.761], [7.8, 0.941, 7.55], [1.426, 3.726, 10.978], [9.202, 10.196, 5.404], [5.786, 1.244, 11.338], [0.176, 9.542, 5.735], [3.317, 6.219, 11.499], [9.549, 5.746, 5.656], [2.899, 1.238, 11.1], [9.108, 6.746, 11.641], [5.148, 8.707, 5.764], [6.307, 1.23, 8.198], [0.181, 9.492, 7.35], [1.63, 8.862, 10.987], [6.79, 5.124, 12.264], [9.487, 8.04, 9.216], [4.405, 6.51, 10.33], [7.348, 5.185, 9.05], [5.132, 10.328, 6.02], [8.45, 3.054, 12.412], [1.743, 5.409, 5.82], [5.978, 4.854, 8.262], [2.382, 5.048, 10.874], [0.517, 6.892, 7.628], [3.269, 1.618, 9.55], [7.2, 5.093, 13.836], [0.481, 6.482, 6.054], [0.49, 7.967, 5.268], [2.345, 2.781, 5.335], [3.814, 0.568, 5.475], [5.778, 8.615, 10.76], [1.591, 8.56, 9.399], [0.121, 4.254, 11.754], [2.765, 4.144, 6.19], [6.256, 7.944, 6.696], [7.707, 3.991, 10.055], [7.341, 8.368, 13.207], [8.501, 5.274, 7.932], [4.291, 0.856, 11.757], [6.557, 0.323, 5.358], [7.849, 10.387, 6.288], [6.901, 9.185, 11.83], [0.137, 8.666, 11.56], [1.267, 0.123, 5.163], [1.122, 2.985, 9.533], [5.297, 0.058, 7.646], [2.272, 2.344, 8.506], [1.971, 1.234, 7.376], [5.749, 4.013, 6.872], [7.004, 6.656, 6.077], [9.285, 8.053, 10.794], [10.086, 2.522, 23.172], [6.743, 0.782, 20.038], [0.923, 8.87, 14.173], [0.92, 5.965, 19.399], [6.37, 3.769, 14.375], [3.688, 4.27, 23.598], [2.246, 7.769, 22.076], [4.836, 6.019, 23.164], [3.396, 3.891, 18.103], [7.051, 8.401, 16.083], [5.072, 7.498, 18.763], [10.084, 6.021, 23.18], [6.086, 6.02, 21.58], [6.128, 0.768, 23.546], [0.608, 2.466, 19.458], [2.116, 4.052, 19.848], [8.936, 7.772, 23.607], [1.566, 7.802, 16.568], [8.94, 0.778, 23.606], [2.079, 0.715, 20.002], [8.937, 4.27, 23.602], [4.835, 9.516, 23.17], [0.509, 9.396, 19.361], [0.836, 9.514, 21.595], [2.073, 2.163, 17.964], [8.736, 4.279, 18.147], [1.945, 9.833, 17.882], [0.879, 4.272, 23.545], [7.27, 7.846, 19.991], [7.269, 1.404, 16.03], [9.999, 0.721, 19.407], [3.364, 9.518, 21.782], [7.723, 6.118, 18.064], [2.72, 4.09, 16.195], [3.292, 7.783, 17.856], [8.615, 2.522, 21.783], [0.88, 0.771, 23.545], [7.501, 7.771, 22.073], [4.758, 8.689, 14.094], [3.688, 7.769, 23.597], [10.087, 9.52, 23.182], [6.261, 6.061, 19.476], [8.614, 9.523, 21.796], [3.36, 6.019, 21.781], [8.755, 0.9, 17.391], [0.842, 2.52, 21.589], [4.969, 4.485, 19.279], [7.403, 4.319, 19.959], [0.834, 6.024, 21.593], [3.367, 2.518, 21.788], [6.129, 4.276, 23.545], [6.099, 2.652, 19.523], [3.688, 0.767, 23.601], [6.095, 9.46, 19.445], [10.124, 4.316, 19.684], [1.014, 6.149, 14.458], [2.033, 7.868, 19.822], [7.502, 0.772, 22.078], [9.468, 7.327, 15.839], [8.613, 6.022, 21.792], [6.128, 7.766, 23.541], [8.421, 7.997, 17.516], [7.499, 4.272, 22.073], [0.858, 9.859, 15.913], [4.835, 2.519, 23.177], [2.683, 5.92, 18.308], [6.089, 2.526, 21.594], [7.615, 2.526, 18.264], [0.878, 7.771, 23.554], [6.089, 9.515, 21.588], [2.25, 4.269, 22.072], [2.251, 0.768, 22.074], [4.362, 4.976, 15.1], [8.858, 5.171, 13.788], [3.094, 0.68, 18.516], [4.296, 9.841, 18.512], [0.14, 5.385, 17.434], [2.841, 7.742, 14.224], [6.25, 8.065, 14.617], [10.068, 7.554, 19.118], [7.523, 9.771, 18.123], [10.004, 0.818, 15.827], [8.138, 4.158, 16.235], [3.941, 6.915, 16.06], [2.173, 0.701, 15.581], [9.838, 7.422, 13.563], [5.284, 3.706, 16.732], [0.504, 6.453, 16.099], [10.584, 3.174, 14.137], [6.376, 6.252, 14.612], [4.358, 1.984, 18.742], [9.903, 9.478, 17.51], [6.795, 3.062, 16.009], [1.063, 2.519, 15.86]]}, "notes_on_the_results": {"known_limit": "Where our DFT code holds a lanthanide's 4f shell in the core, it uses pslibrary's PAW files with an added f projector. That projector was set by agreement with VASP, so a repeat in VASP isn't wholly independent. "}, "run_times": ["melt and quench of 2 cells with the learned potential PET-MAD, 64 runs (166 atoms): 2,345 to 5,804 s each on 4 vCPUs (AMD EPYC, Intel Xeon).", "r²SCAN relaxation in our DFT code, 127 runs (166 atoms): 104 to 1,293 s each on 16 vCPUs (AMD EPYC, Intel Xeon).", "HSE06 single point in our DFT code, 4 runs (166 atoms): 643 to 992 s each on 16 vCPUs (AMD EPYC)."]}